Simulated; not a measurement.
{"formula": "Ba2(BO3)Br", "space_group": "P-3m1", "property": "orbital make-up of the electronic states", "method": {"name": "r²SCAN, with Löwdin's projections of the states", "program": "our DFT code", "known_error": "In our tests on 61 crystals, our DFT code and VASP agreed within 0.05 eV on a centre and 1 point on a share nine times in ten, but another choice of orbitals often changes a share by 10 to 60% of itself, and typically moves a centre by 0.1 eV, or by 0.3 for an early metal's d and 0.7 for a metal's p."}, "notes": ["Our DFT code projects the states on free atoms' orbitals, made orthogonal by Löwdin's method, and our own script averages over energy, so counts and shares are approximate.", "A shell's centre is the mean energy of the middle 80% of its filled states, over all its element's atoms, and its marks are the means around their 10% and 90% points. Its count includes its share of the bonds, so a formally empty shell has one too.", "What a shell has below the lowest energy that is counted, as in the 2s bands of N, O and F, is left out, so its count can be short.", "Energies are from the valence-band top, and states are counted down to −12 eV, or −17 for Ba 5p. A shell may have gaps between its marks, so its centre is a mean and needn't be a level. Weight in a distant band can pull a mark far out, and the centre too.", "The shares of the highest filled and the lowest empty state are means over any states that are degenerate with them. Those within 0.3 eV can differ, since a flatter band nearby can outweigh that state.", "The empty d shell of Ba is projected on for the shares, and not for the counts.", "The d shell of Ba is wide enough to take in part of the neighbours' states, so its weight in the filled states can be too high.", "These states are calculated without spin–orbit coupling, which would split Ba 5p and Br 4p.", "The remaining notes are on the crystal's structure and ground state.", "The gap in r²SCAN is typically 20 to 30% too narrow, by our tests."], "caution": "Some of these results are doubtful; see the notes after them.", "values": {"filled_shells": {"Ba 5p": {"electrons_per_atom": 5.9, "centre_eV": -11.18, "lower_mark_eV": -11.5, "upper_mark_eV": -10.0}, "B 2p": {"electrons_per_atom": 1.0, "centre_eV": -3.89, "lower_mark_eV": -4.8, "upper_mark_eV": -2.9}, "O 2p": {"electrons_per_atom": 5.2, "centre_eV": -2.28, "lower_mark_eV": -4.9, "upper_mark_eV": -0.7}, "Br 4p": {"electrons_per_atom": 5.8, "centre_eV": -2.31, "lower_mark_eV": -2.8, "upper_mark_eV": -1.8}}, "shares_within_0.3_eV_of_the_valence_band_top_percent": {"O 2p": 96, "Ba 5d": 2, "the rest": 2}, "shares_within_0.3_eV_of_the_conduction_band_bottom_percent": {"Ba 5d": 11, "O 2p": 3, "Br 4p": 1, "the rest": 85}, "shares_of_the_highest_filled_state_percent": {"O 2p": 99, "the rest": 1}, "shares_of_the_lowest_empty_state_percent": {"Ba 5d": 7, "O 2p": 2, "the rest": 91}}, "structure": {"cell": {"a": 5.527, "c": 11.089}, "sites": [["Ba", "2d", "1/3", "2/3", 0.0733], ["Ba", "2d", "1/3", "2/3", 0.7019], ["B", "2c", 0, 0, 0.1322], ["O", "6i", 0.1449, 0.8551, 0.8681], ["Br", "2d", "1/3", "2/3", 0.3874]], "relaxed_in": "r²SCAN", "starting_structure": "a calculated one from the Open Quantum Materials Database"}, "ground_state": {"method": "r²SCAN", "program": "our DFT code", "energy_above_hull_meV_per_atom": 0, "magnetic_order": "none"}, "notes_on_the_results": {"notes": ["The highest energy at which Ba 5p holds most of the states is −10.39 eV, and the next band begins 4.95 eV above that.", "The rest of the states lies in shells that aren't named, such as most elements' outer s, or in no orbital, as between the atoms. At the conduction-band bottom it is so large that the named shells are a poor description. Most metals' empty p shells aren't projected on, so their neighbours' counts and shares take in part of that weight."]}, "run_times": {"this_property": ["Our DFT code, r²SCAN single point with density of states, 2 runs (14 atoms, 108 k-points, 720-point k-mesh for the density of states): 15 to 17 s each on 16 vCPUs (AMD EPYC).", "Of these, the runs added for the analysis of the shells (methods run: r²SCAN) used 4.5 vCPU-minutes.", "Of these, the runs added for the analysis of the band edges (methods run: r²SCAN) used 4.0 vCPU-minutes.", "A calculation may also rest on runs that weren't added for it."]}}